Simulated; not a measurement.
{"material": "amorphous SiO₂/largely crystalline HfO₂ with an oxide layer of 75% Ca and 25% Nb", "family": "dipole layers between amorphous silica and largely crystalline hafnia", "design": {"dopant": "Nb", "codopant": "Ca", "share": 75}, "added_cations_1e14_per_cm2": {"Ca": 5.44, "Nb": 1.81}, "method": "Learned potentials made this structure. NEP89 quenched the two films, and PET-MAD relaxed them, and then, with every mass set to 25 u, melted the middle of the stack at 5000 K, held it at 3200 K for 4.5 ps, cooled it to 1400 K in 9 ps and then to 100 K, and relaxed it. r²SCAN at 500 eV (PAW, Γ point, dipole correction) then relaxed it for up to 12 steps, towards 0.12 eV/Å. Atoms tagged 0 stayed where the potentials put them, and those tagged 2 moved as one body. The undoped stacks' and crystalline oxides' values were calculated beforehand in the DFT code, with the same PAW files. A threshold shift is the vacuum step of a blank, which is the same stack with a layer of HfO₂, less this stack's.", "check_against_measurements": "This method missed its check: for six elements, differences between mean shifts were 0.32 V off, where 0.25 was allowed and predicting no change gives 0.44. That supports a large change's direction, and not its size. The other quantities are unchecked. No measured shift was compared for Ca. No measured shift was compared for Nb.", "limits": "There is no silicon channel, gate metal or fixed charge, and the layer was put at the interface by hand. The potentials have no explicit long-range electrostatics. PET-MAD's energies favour large dipoles more than r²SCAN's do, so it probably exaggerates differences between layers. The slab's free faces can set its gap. The melt's height is fixed by an assumed volume for each oxide, which the added thickness mostly repeats.", "note": "This is one small glass. Its step scatters from glass to glass by 0.6 to 1.2 V, depending on the layer, so only the mean of many is a prediction. A state's shares are as the DFT code divides it among the atoms, and another division would give other shares.", "zero_of_the_shifts": "The blank only adds HfO₂ to HfO₂, which should shift nothing, yet its vacuum step lies 0.26 ± 0.05 V from that of the stack with no layer, for an unknown cause. So the zero of these shifts is unsure by about that much, and those from the blank were mostly more negative than the measured ones.", "threshold_shift_of_all_cells_V": {"mean": -0.777, "standard_error": 0.077, "cells": 128, "mean_from_the_stack_with_no_layer": -0.513}, "r2SCAN": {"vacuum_step_hafnia_less_silica_eV": -0.288, "slab_gap_eV": 3.721, "highest_filled_state_shares": {"O": 0.95, "Si": 0.0, "Hf": 0.05, "Ca": 0.0, "Nb": 0.0}, "lowest_empty_state_shares": {"O": 0.32, "Si": 0.0, "Hf": 0.1, "Ca": 0.01, "Nb": 0.58}, "threshold_shift_V": -1.095, "largest_force_left_eV_per_angstrom": 0.061, "dopants": {"Ca": {"effective_coordination_number": 4.93, "oxygen_bond_angstrom": 2.387, "share_of_its_oxygens_on_Si": 0.31, "share_of_its_oxygens_on_Hf": 0.66}, "Nb": {"effective_coordination_number": 4.62, "oxygen_bond_angstrom": 1.936, "share_of_its_oxygens_on_Si": 0.27, "share_of_its_oxygens_on_Hf": 0.55}}, "Si_O_Si_bridges": 44, "oxygens_on_one_Si": 8, "O_O_bonds": 0}, "structure_from_the_learned_potentials": {"cell_angstrom": [10.5, 10.5, 29.0], "elements": "O O O O O O O O Si O Si O O O Si O Si O O Si O Si O O Si Si Si O O O Si O O O Si O Si O O O Si O O O O O O O O Si Si Si Si O Si O O O O Si O O Si O Si O Si O O O Si Si Hf O O Hf Hf O O O O Hf O O O O O Hf O Hf O O O O Hf O O Hf O Hf O Hf O O O O O O Hf O O O O Hf Hf Hf O Hf O O Hf O O O Hf O Hf O O O Hf Hf O O Hf O Hf O O O Hf O Hf O O O Ca O O Ca O O Nb Ca Nb O O O Ca Ca Ca O O", "tags": "0010101011011011001010000001111001010101011010001010001011110011101010112121222212122121111211212112121222112222121121221121221221221121111212111111111111111111111", "positions_angstrom": [[5.346, 7.885, 5.542], [6.791, 5.822, 5.943], [6.898, 10.188, 10.513], [0.037, 2.566, 6.758], [5.321, 8.714, 12.049], [3.437, 4.273, 8.177], [7.979, 8.293, 11.992], [1.665, 0.792, 5.79], [3.98, 9.314, 11.34], [6.873, 2.12, 9.857], [1.586, 2.216, 6.552], [7.215, 4.615, 9.981], [0.32, 9.305, 10.716], [2.336, 8.826, 7.288], [7.63, 0.771, 9.559], [1.67, 3.343, 9.941], [7.77, 0.373, 6.391], [4.191, 5.452, 5.918], [8.138, 3.112, 12.017], [1.474, 7.513, 7.765], [5.498, 2.987, 11.798], [8.383, 5.905, 6.212], [7.542, 0.557, 7.986], [5.347, 9.317, 7.738], [9.937, 8.491, 6.002], [5.214, 8.133, 8.853], [2.143, 9.734, 5.927], [9.714, 5.105, 10.072], [5.07, 7.41, 15.671], [4.066, 8.784, 9.801], [10.131, 0.21, 11.142], [5.153, 6.782, 7.938], [8.458, 3.424, 8.077], [2.877, 2.704, 12.202], [2.932, 2.97, 8.992], [4.046, 0.429, 11.642], [5.375, 6.476, 6.341], [9.868, 8.322, 13.863], [8.534, 5.994, 7.837], [2.535, 8.657, 11.771], [9.028, 3.075, 6.579], [7.476, 9.571, 14.236], [0.676, 6.718, 11.578], [8.937, 9.77, 6.092], [9.206, 5.653, 12.873], [9.098, 7.178, 5.465], [3.725, 9.862, 5.486], [1.899, 6.135, 6.985], [9.213, 0.754, 9.965], [8.52, 4.809, 8.948], [0.389, 8.904, 17.099], [2.922, 4.879, 6.746], [5.168, 9.394, 6.11], [10.449, 7.977, 7.456], [8.626, 9.133, 13.244], [0.84, 8.941, 5.223], [6.46, 7.786, 9.837], [0.76, 1.343, 11.548], [9.398, 10.472, 12.584], [1.403, 2.843, 11.438], [6.382, 10.398, 5.677], [2.355, 1.893, 7.938], [1.307, 8.006, 10.84], [4.058, 2.25, 9.838], [6.975, 3.286, 10.976], [8.192, 1.866, 5.883], [4.234, 2.05, 11.43], [2.261, 3.598, 5.954], [1.69, 7.433, 9.37], [8.988, 4.465, 5.728], [10.196, 5.397, 11.617], [6.692, 8.715, 11.141], [3.939, 2.46, 23.352], [0.273, 10.22, 16.16], [2.65, 4.213, 23.722], [5.638, 6.145, 19.523], [1.274, 4.212, 22.252], [0.151, 9.462, 21.955], [7.931, 5.955, 21.761], [7.926, 9.457, 21.761], [8.674, 1.789, 16.062], [3.936, 9.46, 23.352], [7.138, 9.172, 17.687], [5.404, 5.961, 21.954], [5.09, 7.71, 23.773], [6.184, 4.253, 20.162], [2.678, 9.46, 21.769], [3.204, 4.156, 17.26], [1.065, 4.125, 20.12], [3.609, 7.214, 17.07], [3.628, 3.041, 19.023], [7.896, 7.709, 23.713], [6.654, 0.647, 20.081], [6.542, 3.429, 15.193], [1.273, 7.713, 22.254], [1.917, 8.565, 17.564], [2.645, 0.71, 23.724], [2.455, 9.554, 19.474], [9.853, 9.083, 18.366], [3.941, 5.96, 23.35], [4.471, 9.312, 17.213], [6.525, 4.212, 22.247], [4.176, 7.756, 19.085], [10.336, 7.713, 23.777], [5.092, 4.211, 23.774], [2.648, 7.713, 23.725], [10.105, 1.95, 18.665], [2.198, 5.876, 18.026], [9.184, 9.46, 23.345], [2.681, 5.964, 21.768], [0.154, 2.462, 21.956], [5.4, 9.462, 21.957], [2.313, 0.733, 17.854], [9.186, 2.461, 23.345], [6.724, 1.973, 16.388], [0.07, 1.716, 16.61], [5.087, 0.712, 23.776], [5.514, 2.316, 19.462], [7.894, 0.713, 23.71], [10.334, 0.711, 23.774], [6.299, 8.971, 15.786], [6.925, 2.977, 18.147], [7.897, 4.214, 23.722], [2.916, 10.381, 15.031], [6.517, 0.712, 22.244], [7.928, 2.469, 21.762], [5.594, 9.533, 19.077], [0.157, 5.963, 21.961], [10.339, 4.21, 23.776], [1.194, 0.498, 20.16], [1.271, 0.712, 22.252], [9.186, 5.959, 23.348], [4.07, 0.078, 19.831], [10.255, 7.551, 16.445], [6.52, 7.712, 22.244], [1.38, 3.239, 17.388], [0.984, 6.044, 19.51], [5.338, 1.11, 17.852], [4.726, 5.532, 17.833], [2.679, 2.458, 21.77], [8.503, 7.514, 17.728], [5.402, 2.462, 21.956], [1.6, 2.318, 19.269], [7.196, 6.053, 18.273], [7.75, 7.44, 15.879], [0.877, 5.742, 14.537], [6.426, 5.493, 16.026], [6.504, 7.894, 20.093], [1.392, 7.872, 20.167], [9.141, 0.146, 19.885], [8.841, 5.1, 15.565], [0.632, 2.218, 14.763], [3.763, 0.639, 16.421], [8.673, 3.313, 14.102], [9.77, 6.43, 14.699], [9.706, 6.124, 18.781], [0.606, 4.059, 12.153], [5.619, 0.44, 15.493], [2.167, 3.916, 14.318], [8.481, 4.193, 19.187], [0.985, 0.013, 13.982], [3.684, 2.532, 16.056], [3.29, 5.394, 15.733]]}, "structure_after_r2SCAN": {"cell_angstrom": [10.5, 10.5, 29.0], "elements": "O O O O O O O O Si O Si O O O Si O Si O O Si O Si O O Si Si Si O O O Si O O O Si O Si O O O Si O O O O O O O O Si Si Si Si O Si O O O O Si O O Si O Si O Si O O O Si Si Hf O O Hf Hf O O O O Hf O O O O O Hf O Hf O O O O Hf O O Hf O Hf O Hf O O O O O O Hf O O O O Hf Hf Hf O Hf O O Hf O O O Hf O Hf O O O Hf Hf O O Hf O Hf O O O Hf O Hf O O O Ca O O Ca O O Nb Ca Nb O O O Ca Ca Ca O O", "tags": "0010101011011011001010000001111001010101011010001010001011110011101010112121222212122121111211212112121222112222121121221121221221221121111212111111111111111111111", "positions_angstrom": [[5.346, 7.885, 5.542], [6.791, 5.822, 5.943], [6.98, 10.186, 10.512], [0.037, 2.566, 6.758], [5.387, 8.724, 12.034], [3.437, 4.273, 8.177], [8.074, 8.26, 11.917], [1.665, 0.792, 5.79], [4.031, 9.318, 11.349], [6.916, 2.115, 9.859], [1.586, 2.216, 6.552], [7.22, 4.622, 9.978], [0.4, 9.304, 10.62], [2.336, 8.826, 7.288], [7.686, 0.776, 9.555], [1.69, 3.37, 9.939], [7.77, 0.373, 6.391], [4.191, 5.452, 5.918], [8.218, 3.113, 11.974], [1.474, 7.513, 7.765], [5.549, 2.986, 11.784], [8.383, 5.905, 6.212], [7.542, 0.557, 7.986], [5.347, 9.317, 7.738], [9.937, 8.491, 6.002], [5.214, 8.133, 8.853], [2.143, 9.734, 5.927], [9.728, 5.105, 10.05], [5.346, 7.352, 15.593], [4.084, 8.788, 9.809], [10.223, 0.21, 11.066], [5.153, 6.782, 7.938], [8.458, 3.424, 8.077], [2.933, 2.725, 12.176], [2.932, 2.97, 8.992], [4.089, 0.436, 11.625], [5.375, 6.476, 6.341], [10.052, 8.296, 13.733], [8.534, 5.994, 7.837], [2.578, 8.658, 11.774], [9.028, 3.075, 6.579], [7.663, 9.538, 14.152], [0.734, 6.7, 11.53], [8.937, 9.77, 6.092], [9.275, 5.657, 12.854], [9.098, 7.178, 5.465], [3.725, 9.862, 5.486], [1.899, 6.135, 6.985], [9.282, 0.77, 9.91], [8.52, 4.809, 8.948], [0.673, 8.888, 16.995], [2.922, 4.879, 6.746], [5.168, 9.394, 6.11], [10.449, 7.977, 7.456], [8.789, 9.09, 13.147], [0.84, 8.941, 5.223], [6.478, 7.796, 9.816], [0.862, 1.327, 11.48], [9.511, 10.456, 12.503], [1.45, 2.847, 11.432], [6.382, 10.398, 5.677], [2.355, 1.893, 7.938], [1.364, 7.998, 10.818], [4.076, 2.261, 9.824], [7.024, 3.284, 10.975], [8.192, 1.866, 5.883], [4.283, 2.056, 11.411], [2.261, 3.598, 5.954], [1.749, 7.413, 9.352], [8.988, 4.465, 5.728], [10.239, 5.391, 11.588], [6.76, 8.712, 11.122], [4.247, 2.447, 23.243], [0.541, 10.193, 16.043], [2.958, 4.2, 23.613], [5.948, 6.127, 19.424], [1.582, 4.199, 22.143], [0.46, 9.45, 21.846], [8.239, 5.942, 21.652], [8.234, 9.444, 21.652], [8.943, 1.745, 15.989], [4.244, 9.447, 23.244], [7.41, 9.134, 17.589], [5.713, 5.948, 21.845], [5.398, 7.697, 23.664], [6.498, 4.235, 20.05], [2.986, 9.448, 21.66], [3.509, 4.142, 17.192], [1.35, 4.106, 20.017], [3.877, 7.183, 16.989], [3.915, 3.022, 18.947], [8.204, 7.696, 23.604], [6.951, 0.639, 19.964], [6.85, 3.399, 15.052], [1.581, 7.7, 22.145], [2.2, 8.545, 17.446], [2.953, 0.698, 23.615], [2.74, 9.532, 19.375], [10.145, 9.072, 18.26], [4.25, 5.947, 23.241], [4.744, 9.3, 17.095], [6.833, 4.199, 22.138], [4.48, 7.754, 18.98], [10.644, 7.7, 23.668], [5.4, 4.198, 23.666], [2.956, 7.7, 23.616], [10.381, 1.948, 18.553], [2.517, 5.852, 18.001], [9.492, 9.447, 23.236], [2.99, 5.951, 21.66], [0.462, 2.45, 21.847], [5.708, 9.45, 21.848], [2.578, 0.72, 17.729], [9.494, 2.449, 23.236], [6.988, 1.947, 16.258], [0.353, 1.687, 16.519], [5.396, 0.699, 23.668], [5.81, 2.301, 19.342], [8.202, 0.7, 23.601], [10.643, 0.698, 23.665], [6.538, 8.931, 15.72], [7.162, 3.0, 17.981], [8.205, 4.201, 23.614], [3.154, 10.414, 14.903], [6.826, 0.699, 22.136], [8.236, 2.456, 21.653], [5.884, 9.518, 18.984], [0.465, 5.95, 21.852], [10.647, 4.197, 23.667], [1.486, 0.491, 20.048], [1.579, 0.699, 22.143], [9.494, 5.946, 23.239], [4.35, 0.057, 19.716], [10.54, 7.544, 16.327], [6.828, 7.699, 22.135], [1.679, 3.221, 17.273], [1.252, 6.03, 19.434], [5.621, 1.078, 17.75], [5.028, 5.504, 17.74], [2.988, 2.445, 21.661], [8.781, 7.492, 17.631], [5.71, 2.45, 21.847], [1.893, 2.31, 19.172], [7.487, 6.035, 18.162], [8.033, 7.403, 15.777], [1.101, 5.767, 14.362], [6.717, 5.444, 15.944], [6.811, 7.875, 19.987], [1.675, 7.862, 20.059], [9.457, 0.132, 19.806], [9.154, 5.053, 15.55], [0.861, 2.198, 14.652], [4.033, 0.622, 16.306], [8.958, 3.288, 14.016], [9.99, 6.418, 14.642], [9.995, 6.107, 18.664], [0.611, 4.035, 12.126], [5.871, 0.404, 15.389], [2.386, 3.929, 14.314], [8.782, 4.146, 19.023], [1.203, -0.021, 13.875], [4.008, 2.53, 15.977], [3.509, 5.399, 15.676]]}, "run_times": ["melt and quench of 2 cells with the learned potential PET-MAD, 64 runs (163 atoms): 3,437 to 7,328 s each on 4 vCPUs (AMD EPYC).", "r²SCAN relaxation, 128 runs (163 atoms): 124 to 927 s each on 16 vCPUs (AMD EPYC, Intel Xeon).", "HSE06 single point, 4 runs (163 atoms): 582 to 1,084 s each on 16 vCPUs (AMD EPYC, Intel Xeon)."]}